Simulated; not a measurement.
{"material": "HfO2 with uncompensated vacancies on 6.25% of the O sites, stress-free", "wanted": "its permittivity, stiffness and piezoelectric constants", "series": ["HfO2 with n uncompensated anion vacancies, in a cell of 32 formula units, stress-free: the number n changes", "Fluorite oxides with 4 uncompensated anion vacancies, in a cell of 32 formula units, stress-free: the host changes"], "method": "Plane-wave PAW DFT in our DFT code, at 0 K, in a neutral periodic cell of 32 formula units, Hf32O60, with a smooth cutoff centred at 570 eV (510 in HSE06). Structures were searched with the learned potential PET-MAD, and relaxed on the forces of r²SCAN+rVV10. Vacancies and guest anions are on the lowest sites that a search of each stress-free phase found. The search for the tetragonal phase leans against forms in which Hf and Zr lose their eighth bond, so such a form can lie lower. The cell's edges are relaxed and its angles held, but for the monoclinic one. Values in r²SCAN, PBEsol, LDA and HSE06 are each relaxed again in that functional, on its own lattice. Gaps are between the last filled and the first empty level on four k-points that include Γ, after a search for lower electronic states. Optical permittivities and Born charges are by perturbation theory, on k-points that our DFT code refines. The ions' harmonic response, the stiffness and the Berry phases are by finite differences on the k-point (¼, ¼, ¼), and in HSE06 on those four points.", "definitions": "Permittivities are relative and at fixed strain, stiffnesses are at fixed field, and piezoelectric constants are the proper ones. All are those of one domain, with no part from moving walls, hopping defects or a change of phase. Axes 1, 2 and 3 are x, y and z, which lie along or near each cell's a, b and c. In the polar phase a is the long axis, and c points along the polarisation as counted from the fluorite structure. The tetragonal phase has a cell like the fluorite's, and its fourfold axis is that of its largest shift, which is usually a. d33f is along c, with the plane across it clamped. A mean is a third of the trace. The effective polar frequency is that at which one vibration with all the Born charges' strength would give the ions' part of the permittivity. The shifts are means along axis 3, for a field or a strain along it, and linearity is tested only there. Coordinations are Hoppe's effective ones.", "known_errors": ["Mean errors of r²SCAN+rVV10 against measurements at room temperature, with marks that were set beforehand: monoclinic and polar fluorites' static permittivity, 17% on 4 values (mark 25%); bulk yttria-stabilised zirconia's static permittivity, 21% on 4 values (mark 20%) and 44% on 1 change with doping, which misses; doped tetragonal and cubic films' static permittivity, 41% on 6 values (mark 25%), which misses; yttria-stabilised zirconia's optical permittivity, 9% on 1 value (mark 10%).", "For HfO2 and its alloys alone, the sizes were off by these amounts: static permittivity −31 to +145% (8 values).", "For ZrO2 and its alloys alone, the sizes were off by these amounts: static permittivity −11 to +27% (6 values); optical permittivity +9% (1 value).", "Laboratories differ by up to about half on these permittivities. Stiffnesses, piezoelectric constants, strained films and uncompensated vacancies weren't checked against measurements.", "Against denser k-meshes, in one or two doped cells, the semilocal permittivities, stiffnesses and e33 moved by 0.2% at most, and the shears' e by under 2%, but the one k-point splits tetragonal HfO2's two equal principal values by up to 6%.", "In 16 polar cells VASP, along our DFT code's patterns of shifts, differed on average by 2.9% in the ions' part of ε33, 3.7% in e33 and 0.6% in C33.", "In 3 doped hafnias, the standard deviation between two or three quasi-random arrangements was 0 to 2% in the monoclinic phase's mean static permittivity, 1 to 5% in the polar one's, 18 to 39% in the tetragonal one's and 7 to 43% in e33.", "In 5 doped zirconias, the standard deviation between two or three quasi-random arrangements was 0 to 1% in the monoclinic phase's mean static permittivity, 1 to 10% in the polar one's, 2 to 7% in the tetragonal one's and 3 to 32% in e33."], "doubts": ["Some of these results are doubtful; see the notes after them."], "phases": {"polar orthorhombic (Pca2₁)": {"mean_static_permittivity": {"r²SCAN+rVV10": 21.8, "r²SCAN": 22.4, "PBEsol": 23.2, "LDA": 22.1, "HSE06": 21.4}, "static_permittivity_11_22_33": {"r²SCAN+rVV10": [20.3, 23.4, 21.8], "r²SCAN": [20.9, 24.2, 22.2], "PBEsol": [21.5, 25.4, 22.7], "LDA": [20.5, 24.2, 21.6], "HSE06": [19.7, 23.0, 21.6]}, "mean_optical_permittivity": {"r²SCAN+rVV10": 5.72, "r²SCAN": 5.74, "PBEsol": 6.21, "LDA": 6.21, "HSE06": 5.33}, "e33_C_per_m2": {"r²SCAN+rVV10": -2.0, "r²SCAN": -1.77, "PBEsol": -1.97, "LDA": -2.23, "HSE06": -1.7}, "e31_C_per_m2": {"r²SCAN+rVV10": -1.34, "r²SCAN": -1.49, "PBEsol": -1.3, "LDA": -1.13, "HSE06": -1.52}, "e32_C_per_m2": {"r²SCAN+rVV10": -1.46, "r²SCAN": -1.41, "PBEsol": -1.42, "LDA": -1.44, "HSE06": -1.33}, "e15_C_per_m2": {"r²SCAN+rVV10": -0.12, "r²SCAN": -0.17, "PBEsol": -0.11, "LDA": -0.06, "HSE06": -0.19}, "e24_C_per_m2": {"r²SCAN+rVV10": 0.68, "r²SCAN": 0.68, "PBEsol": 0.74, "LDA": 0.77, "HSE06": 0.6}, "d33_pm_per_V": {"r²SCAN+rVV10": -4.9, "r²SCAN": -3.9, "PBEsol": -5.2, "LDA": -6.4, "HSE06": -3.6}, "d31_pm_per_V": {"r²SCAN+rVV10": -1.4, "r²SCAN": -2.3, "PBEsol": -1.3, "LDA": -0.2, "HSE06": -2.6}, "d32_pm_per_V": {"r²SCAN+rVV10": -1.8, "r²SCAN": -1.7, "PBEsol": -1.9, "LDA": -1.8, "HSE06": -1.4}, "d15_pm_per_V": {"r²SCAN+rVV10": -1.3, "r²SCAN": -1.8, "PBEsol": -1.3, "LDA": -0.6, "HSE06": -2.1}, "d24_pm_per_V": {"r²SCAN+rVV10": 7.1, "r²SCAN": 7.2, "PBEsol": 8.4, "LDA": 8.2, "HSE06": 6.2}, "d33f_pm_per_V": {"r²SCAN+rVV10": -6.01, "r²SCAN": -5.15, "PBEsol": -6.25, "LDA": -7.14, "HSE06": -4.8}, "C11_C22_C33_GPa": {"r²SCAN+rVV10": [395, 384, 334], "r²SCAN": [378, 385, 345], "PBEsol": [376, 364, 316], "LDA": [407, 378, 314], "HSE06": [373, 392, 355]}, "C23_C13_C12_GPa": {"r²SCAN+rVV10": [115, 109, 149], "r²SCAN": [116, 104, 141], "PBEsol": [111, 108, 144], "LDA": [115, 119, 160], "HSE06": [118, 101, 139]}, "C44_C55_C66_GPa": {"r²SCAN+rVV10": [97, 98, 140], "r²SCAN": [95, 92, 135], "PBEsol": [89, 91, 132], "LDA": [94, 100, 142], "HSE06": [98, 91, 134]}, "Hill_bulk_and_shear_moduli_GPa": {"r²SCAN+rVV10": [205, 115], "r²SCAN": [202, 113], "PBEsol": [196, 107], "LDA": [207, 113], "HSE06": [203, 114]}, "gap_eV": {"r²SCAN+rVV10": 0.98, "r²SCAN": 0.95, "PBEsol": 0.83, "LDA": 0.86, "HSE06": 1.37}, "lattice_constants_A": {"r²SCAN+rVV10": [5.234, 5.011, 5.002], "r²SCAN": [5.248, 5.023, 5.021], "PBEsol": [5.231, 5.01, 4.999], "LDA": [5.187, 4.969, 4.95], "HSE06": [5.245, 5.028, 5.027]}, "what_explains_them_in_r²SCAN+rVV10": {"volume_per_cation_site_A3": 32.79, "density_g_per_cm3": 10.557, "by_element": {"Hf": {"coordination": 6.3, "bond_A": 2.125, "bader_charge_e": 2.57, "mean_born_charge_e": 5.04, "shift_against_O_pm_per_MV_per_cm": 0.7, "shift_against_O_pm_per_percent_of_strain": -1.41}, "O": {"coordination": 3.4, "bond_A": 2.125, "bader_charge_e": -1.37, "mean_born_charge_e": -2.69}}, "largest_shear_stress_that_the_held_shape_leaves_GPa": 0.2, "anions'_mean_polar_shift_A": 0.319, "vacancies'_and_guest_anions'_sites": [{"what": "anion vacancy", "bonded_sites": ["Hf", "Hf", "Hf", "Hf"], "nearest_vacancy_A": 2.6}, {"what": "anion vacancy", "bonded_sites": ["Hf", "Hf", "Hf", "Hf"], "nearest_vacancy_A": 2.6}, {"what": "anion vacancy", "bonded_sites": ["Hf", "Hf", "Hf", "Hf"], "nearest_vacancy_A": 2.6}, {"what": "anion vacancy", "bonded_sites": ["Hf", "Hf", "Hf", "Hf"], "nearest_vacancy_A": 2.6}], "effective_polar_frequency_per_cm": 317, "ions'_part_of_the_permittivity_33": {"linear": 16.6, "between fields of ±1 MV/cm": 16.6}, "with_the_ions_clamped": {"e33_C_per_m2": 0.62, "C33_GPa": 421}, "ions'_part_of_e33_C_per_m2": {"linear": -2.62, "between strains of ±0.5%": -2.62}}}, "tetragonal (P4₂/nmc)": {"mean_static_permittivity": {"r²SCAN+rVV10": 41.2, "r²SCAN": 39.7, "PBEsol": 39.6, "LDA": 40.7, "HSE06": 41.8}, "static_permittivity's_principal_values": {"r²SCAN+rVV10": [19.2, 43.3, 61.1], "r²SCAN": [19.4, 40.3, 59.3], "PBEsol": [22.1, 39.5, 57.2], "LDA": [23.5, 39.5, 59.2], "HSE06": [19.0, 45.4, 60.9]}, "mean_optical_permittivity": {"r²SCAN+rVV10": 5.73, "r²SCAN": 5.68, "PBEsol": 6.67, "LDA": 7.05, "HSE06": 5.23}, "Hill_bulk_and_shear_moduli_GPa": {"r²SCAN+rVV10": [193, 51]}, "gap_eV": {"r²SCAN+rVV10": 0.84, "r²SCAN": 0.86, "PBEsol": 0.5, "LDA": 0.41, "HSE06": 1.37}, "lattice_constants_A": {"r²SCAN+rVV10": [5.156, 5.044, 5.045], "r²SCAN": [5.175, 5.058, 5.058], "PBEsol": [5.142, 5.047, 5.046], "LDA": [5.086, 5.004, 5.005], "HSE06": [5.171, 5.055, 5.058]}, "share_of_Hf_and_Zr_with_eight_bonds_of_those_that_vacancies_allow": {"r²SCAN+rVV10": 0.62, "r²SCAN": 0.56, "PBEsol": 0.5, "LDA": 0.62, "HSE06": 0.69}, "what_explains_them_in_r²SCAN+rVV10": {"volume_per_cation_site_A3": 32.8, "density_g_per_cm3": 10.554, "by_element": {"Hf": {"coordination": 6.2, "bond_A": 2.13, "bader_charge_e": 2.58, "mean_born_charge_e": 5.07, "shift_against_O_pm_per_MV_per_cm": 2.12}, "O": {"coordination": 3.3, "bond_A": 2.13, "bader_charge_e": -1.38, "mean_born_charge_e": -2.7}}, "largest_shear_stress_that_the_held_shape_leaves_GPa": 0.9, "anions'_mean_tetragonal_shift_along_a_b_c_A": [0.28, 0.0, 0.01], "vacancies'_and_guest_anions'_sites": [{"what": "anion vacancy", "bonded_sites": ["Hf", "Hf", "Hf", "Hf"], "nearest_vacancy_A": 2.6}, {"what": "anion vacancy", "bonded_sites": ["Hf", "Hf", "Hf", "Hf"], "nearest_vacancy_A": 2.6}, {"what": "anion vacancy", "bonded_sites": ["Hf", "Hf", "Hf", "Hf"], "nearest_vacancy_A": 2.6}, {"what": "anion vacancy", "bonded_sites": ["Hf", "Hf", "Hf", "Hf"], "nearest_vacancy_A": 2.6}], "effective_polar_frequency_per_cm": 213, "ions'_part_of_the_permittivity_33": {"linear": 47.0, "between fields of ±1 MV/cm": 51.2}}}, "monoclinic (P2₁/c)": {"mean_static_permittivity": {"r²SCAN+rVV10": 17.8, "r²SCAN": 18.0, "PBEsol": 18.9, "LDA": 18.3, "HSE06": 17.2}, "static_permittivity's_principal_values": {"r²SCAN+rVV10": [14.2, 18.6, 20.5], "r²SCAN": [14.5, 18.8, 20.8], "PBEsol": [15.0, 19.7, 21.9], "LDA": [14.5, 19.1, 21.2], "HSE06": [14.1, 17.7, 19.8]}, "mean_optical_permittivity": {"r²SCAN+rVV10": 5.41, "r²SCAN": 5.37, "PBEsol": 5.97, "LDA": 6.07, "HSE06": 4.96}, "Hill_bulk_and_shear_moduli_GPa": {"r²SCAN+rVV10": [165, 98]}, "gap_eV": {"r²SCAN+rVV10": 1.07, "r²SCAN": 1.06, "PBEsol": 0.76, "LDA": 0.7, "HSE06": 1.58}, "lattice_constants_A": {"r²SCAN+rVV10": [5.217, 5.077, 5.188], "r²SCAN": [5.262, 5.104, 5.183], "PBEsol": [5.23, 5.082, 5.182], "LDA": [5.168, 5.033, 5.148], "HSE06": [5.276, 5.119, 5.173]}, "what_explains_them_in_r²SCAN+rVV10": {"angles_deg": [90.0, 90.0, 99.0], "volume_per_cation_site_A3": 33.93, "density_g_per_cm3": 10.205, "by_element": {"Hf": {"coordination": 6.3, "bond_A": 2.12, "bader_charge_e": 2.56, "mean_born_charge_e": 4.97, "shift_against_O_pm_per_MV_per_cm": 0.47}, "O": {"coordination": 3.4, "bond_A": 2.122, "bader_charge_e": -1.36, "mean_born_charge_e": -2.65}}, "largest_shear_stress_that_the_held_shape_leaves_GPa": 0.3, "vacancies'_and_guest_anions'_sites": [{"what": "anion vacancy", "bonded_sites": ["Hf", "Hf", "Hf", "Hf"], "nearest_vacancy_A": 3.8}, {"what": "anion vacancy", "bonded_sites": ["Hf", "Hf", "Hf", "Hf"], "nearest_vacancy_A": 2.5}, {"what": "anion vacancy", "bonded_sites": ["Hf", "Hf", "Hf", "Hf"], "nearest_vacancy_A": 2.7}, {"what": "anion vacancy", "bonded_sites": ["Hf", "Hf", "Hf"], "nearest_vacancy_A": 2.5}], "effective_polar_frequency_per_cm": 356, "ions'_part_of_the_permittivity_33": {"linear": 12.8, "between fields of ±1 MV/cm": 12.9}}}}, "changes": {"from": "HfO2, stress-free", "the polar phase's mean static permittivity": {"r²SCAN+rVV10": 0.9, "r²SCAN": 0.8, "PBEsol": 0.9, "LDA": 1.0, "HSE06": 0.6, "methods_agree_on_the_sign": "yes"}, "the polar phase's e33, in C/m²": {"r²SCAN+rVV10": -0.6, "r²SCAN": -0.5, "PBEsol": -0.63, "LDA": -0.76, "HSE06": -0.4, "methods_agree_on_the_sign": "yes"}, "the polar phase's d33 with its plane clamped, in pm/V": {"r²SCAN+rVV10": -2.59, "r²SCAN": -2.05, "PBEsol": -2.83, "LDA": -3.5, "HSE06": -1.69, "methods_agree_on_the_sign": "yes"}, "the tetragonal phase's mean static permittivity": {"r²SCAN+rVV10": -38.4, "r²SCAN": -82.4, "PBEsol": -45.8, "LDA": -15.5, "HSE06": -39.5, "methods_agree_on_the_sign": "yes"}, "the monoclinic phase's mean static permittivity": {"r²SCAN+rVV10": 0.5, "r²SCAN": 0.4, "PBEsol": 0.7, "LDA": 0.8, "HSE06": 0.2, "methods_agree_on_the_sign": "too close to tell"}}, "r²SCAN+rVV10_structure_of_the_polar_phase": {"cell_A": [[10.467, 0.0, 0.0], [0.0, 10.022, 0.0], [0.0, 0.0, 10.004]], "fractional_positions": {"Hf": "0.9831 0.9890 0.9971; 0.9828 0.9903 0.5025; 0.0165 0.7590 0.7537; 0.0174 0.7588 0.2487; 0.9832 0.4912 0.0011; 0.9842 0.4915 0.4986; 0.0167 0.2587 0.7496; 0.0161 0.2576 0.2488; 0.7666 0.9909 0.7536; 0.7674 0.9913 0.2487; 0.7330 0.7611 0.9972; 0.7327 0.7596 0.5025; 0.7667 0.4913 0.7496; 0.7662 0.4924 0.2488; 0.7333 0.2589 0.0012; 0.7342 0.2585 0.4985; 0.4831 0.9890 0.9971; 0.4828 0.9903 0.5025; 0.5165 0.7590 0.7537; 0.5174 0.7588 0.2487; 0.4832 0.4912 0.0011; 0.4842 0.4915 0.4986; 0.5167 0.2587 0.7496; 0.5161 0.2576 0.2488; 0.2666 0.9909 0.7536; 0.2674 0.9913 0.2487; 0.2330 0.7611 0.9972; 0.2327 0.7596 0.5025; 0.2667 0.4913 0.7496; 0.2662 0.4924 0.2488; 0.2333 0.2589 0.0012; 0.2342 0.2585 0.4985", "O": "0.8801 0.8532 0.6324; 0.8687 0.8532 0.3752; 0.8819 0.8517 0.1177; 0.9338 0.5903 0.8192; 0.8153 0.5880 0.5656; 0.9360 0.5883 0.3145; 0.8150 0.5872 0.0644; 0.8685 0.3526 0.8738; 0.8827 0.3548 0.6247; 0.8677 0.3548 0.3741; 0.8821 0.3544 0.1248; 0.9377 0.0828 0.8132; 0.8155 0.0872 0.5635; 0.9357 0.0864 0.3164; 0.8174 0.0894 0.0679; 0.6302 0.8968 0.6324; 0.6187 0.8967 0.3753; 0.6319 0.8984 0.1177; 0.6879 0.6673 0.8131; 0.5654 0.6628 0.5636; 0.6857 0.6636 0.3162; 0.5673 0.6607 0.0676; 0.6185 0.3974 0.8739; 0.6327 0.3952 0.6248; 0.6177 0.3952 0.3741; 0.6321 0.3957 0.1249; 0.6837 0.1595 0.8195; 0.5654 0.1620 0.5657; 0.6859 0.1616 0.3145; 0.5650 0.1629 0.0645; 0.3801 0.8532 0.6324; 0.3687 0.8532 0.3752; 0.3819 0.8517 0.1177; 0.4338 0.5903 0.8192; 0.3153 0.5880 0.5656; 0.4360 0.5883 0.3145; 0.3150 0.5872 0.0644; 0.3685 0.3526 0.8738; 0.3827 0.3548 0.6247; 0.3677 0.3548 0.3741; 0.3821 0.3544 0.1248; 0.4377 0.0828 0.8132; 0.3155 0.0872 0.5635; 0.4357 0.0864 0.3164; 0.3174 0.0894 0.0679; 0.1302 0.8968 0.6324; 0.1187 0.8967 0.3753; 0.1319 0.8984 0.1177; 0.1879 0.6673 0.8131; 0.0654 0.6628 0.5636; 0.1857 0.6636 0.3162; 0.0673 0.6607 0.0676; 0.1185 0.3974 0.8739; 0.1327 0.3952 0.6248; 0.1177 0.3952 0.3741; 0.1321 0.3957 0.1249; 0.1837 0.1595 0.8195; 0.0654 0.1620 0.5657; 0.1859 0.1616 0.3145; 0.0650 0.1629 0.0645"}}, "notes_on_the_results": {"doubts": ["In every method the tetragonal cell has distorted with the cell's own period, and only 50 to 69% of the Hf and Zr that could have eight bonds keep them. That can halve its permittivity.", "In PBEsol and LDA the tetragonal phase's gap is under 0.6 eV, where a functional's error in the gap can weigh heavily on the responses."]}, "run_times": ["one phase's search with PET-MAD, and its r²SCAN+rVV10 relaxations in our DFT code, 3 runs (96 atoms): 83 to 106 s each on 4 vCPUs (AMD EPYC).", "r²SCAN+rVV10 single points in our DFT code with a vacancy on each distinct site, and relaxations with steps from PET-MAD, 12 runs (92 to 95 atoms): 320 to 3,115 s each on 4 vCPUs (AMD EPYC).", "r²SCAN+rVV10 relaxations and responses to fields and strains, for 3 phases, in our DFT code (92 atoms): 257 s on one H200.", "the phases relaxed again in r²SCAN, in our DFT code, with steps from PET-MAD (92 atoms): 586 s on 4 vCPUs (AMD EPYC).", "r²SCAN relaxations and responses to fields and strains, for 3 phases, in our DFT code (92 atoms): 134 s on one H200.", "the phases relaxed again in PBEsol, in our DFT code, with steps from PET-MAD (92 atoms): 327 s on 4 vCPUs (AMD EPYC).", "PBEsol relaxations and responses to fields and strains, for 3 phases, in our DFT code (92 atoms): 139 s on one H200.", "the phases relaxed again in LDA, in our DFT code, with steps from PET-MAD (92 atoms): 442 s on 4 vCPUs (AMD EPYC).", "LDA relaxations and responses to fields and strains, for 3 phases, in our DFT code (92 atoms): 116 s on one H200.", "HSE06 relaxations and responses to fields and strains, for 3 phases, in our DFT code (92 atoms): 620 s on one H200."]}